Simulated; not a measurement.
{"series": "Ions by the loss of SMe2 from MMe3(SMe2), in the gas", "what_changes": "the central atom, M", "about": "These values are gathered from the members' own records, and the series may have further members that aren't given here. A pair of members is compared in the methods that have both. The methods disagree on it if two put it in opposite orders, each by more than any stated margin, and it's otherwise too close to tell if one is within that margin. Signs are counted likewise. A percentage is null where the mean size is within the margin. Agreement between methods doesn't show that they're right.", "quantities": [{"quantity": "the threshold at 0 K of dissociative ionisation, in eV", "methods_and_checks": ["A threshold is the least energy that an electron has to bring for the parts at rest, with no barrier or resonance calculated, and a negative one means that the step gives out energy. Single points in PySCF, in a triple-zeta basis with diffuse functions (quadruple zeta for CCSD(T)), on ωB97X-D3(BJ) structures, with a shared spin–orbit shift and, unless the value is vertical, zero-point energy. A member may never have been made. Each ion has the lowest form that any start reached. Other isomers weren't searched for, and may lie lower. The check that follows covers only the members that are marked as within it. On 16 measured thresholds of dissociative ionisation (of halomethanes, three hydrides and three carbonyls), ωB97M-V is off by a mean of 0.25 eV (2.1%), which passes the limit of 3% that was set beforehand, as do its trends."], "members": [{"member": "e⁻ + BMe3(SMe2) → BMe3⁺ + Me2S + 2 e⁻", "ωB97M-V": 10.06, "PBE0-D3(BJ)": 9.98, "r²SCAN-D4": 9.8, "B2GP-PLYP-D3(BJ)": 10.09, "CCSD(T)": 10.28}, {"member": "e⁻ + AlMe3(SMe2) → AlMe3⁺ + Me2S + 2 e⁻", "ωB97M-V": 9.6, "PBE0-D3(BJ)": 9.52, "r²SCAN-D4": 9.42, "B2GP-PLYP-D3(BJ)": 9.59, "CCSD(T)": 9.71}, {"member": "e⁻ + GaMe3(SMe2) → GaMe3⁺ + Me2S + 2 e⁻", "ωB97M-V": 9.11, "PBE0-D3(BJ)": 9.03, "r²SCAN-D4": 8.95, "B2GP-PLYP-D3(BJ)": 9.13, "CCSD(T)": 9.25}, {"member": "e⁻ + InMe3(SMe2) → InMe3⁺ + Me2S + 2 e⁻", "ωB97M-V": 8.61, "PBE0-D3(BJ)": 8.47, "r²SCAN-D4": 8.36, "B2GP-PLYP-D3(BJ)": 8.56, "CCSD(T)": 8.66}], "agreement": {"margin": 0.05, "all methods": {"on_each_member's_sign": {"agree": 4, "disagree": 0}, "on_each_pair's_order": {"agree": 6, "disagree": 0}}, "PBE0-D3(BJ) against ωB97M-V": {"on_each_member's_sign": {"agree": 4, "disagree": 0}, "on_each_pair's_order": {"agree": 6, "disagree": 0}, "mean_difference": -0.095, "mean_absolute_difference_as_percent_of_the_mean_size": 1.0, "mean_absolute_difference_in_changes_between_members_as_percent_of_their_mean_size": 3.7}, "r²SCAN-D4 against ωB97M-V": {"on_each_member's_sign": {"agree": 4, "disagree": 0}, "on_each_pair's_order": {"agree": 6, "disagree": 0}, "mean_difference": -0.212, "mean_absolute_difference_as_percent_of_the_mean_size": 2.3, "mean_absolute_difference_in_changes_between_members_as_percent_of_their_mean_size": 7.6}, "B2GP-PLYP-D3(BJ) against ωB97M-V": {"on_each_member's_sign": {"agree": 4, "disagree": 0}, "on_each_pair's_order": {"agree": 6, "disagree": 0}, "mean_difference": -0.0025, "mean_absolute_difference_as_percent_of_the_mean_size": 0.3, "mean_absolute_difference_in_changes_between_members_as_percent_of_their_mean_size": 5.6}, "CCSD(T) against ωB97M-V": {"on_each_member's_sign": {"agree": 4, "disagree": 0}, "on_each_pair's_order": {"agree": 6, "disagree": 0}, "mean_difference": 0.13, "mean_absolute_difference_as_percent_of_the_mean_size": 1.4, "mean_absolute_difference_in_changes_between_members_as_percent_of_their_mean_size": 11.2}}}, {"quantity": "the threshold at 0 K of dissociative attachment, with the electron on what remains, in eV", "methods_and_checks": ["A threshold is the least energy that an electron has to bring for the parts at rest, with no barrier or resonance calculated, and a negative one means that the step gives out energy. Single points in PySCF, in a triple-zeta basis with diffuse functions (quadruple zeta for CCSD(T)), on ωB97X-D3(BJ) structures, with a shared spin–orbit shift and, unless the value is vertical, zero-point energy. A member may never have been made. Each ion has the lowest form that any start reached. Other isomers weren't searched for, and may lie lower. Thresholds of attachment aren't checked against measurements."], "members": [{"member": "e⁻ + AlMe3(SMe2) → AlMe3⁻ + Me2S", "ωB97M-V": 0.9, "PBE0-D3(BJ)": 0.77, "r²SCAN-D4": 0.71, "B2GP-PLYP-D3(BJ)": 0.86, "CCSD(T)": 0.76}, {"member": "e⁻ + GaMe3(SMe2) → GaMe3⁻ + Me2S", "ωB97M-V": 0.74, "PBE0-D3(BJ)": 0.71, "r²SCAN-D4": 0.64, "B2GP-PLYP-D3(BJ)": 0.8, "CCSD(T)": 0.69}, {"member": "e⁻ + InMe3(SMe2) → InMe3⁻ + Me2S", "ωB97M-V": 0.34, "PBE0-D3(BJ)": 0.33, "r²SCAN-D4": 0.24, "B2GP-PLYP-D3(BJ)": 0.41, "CCSD(T)": 0.3}], "agreement": {"margin": 0.05, "all methods": {"on_each_member's_sign": {"agree": 3, "disagree": 0}, "on_each_pair's_order": {"agree": 3, "disagree": 0}}, "PBE0-D3(BJ) against ωB97M-V": {"on_each_member's_sign": {"agree": 3, "disagree": 0}, "on_each_pair's_order": {"agree": 3, "disagree": 0}, "mean_difference": -0.0567, "mean_absolute_difference_as_percent_of_the_mean_size": 8.6, "mean_absolute_difference_in_changes_between_members_as_percent_of_their_mean_size": 21.4}, "r²SCAN-D4 against ωB97M-V": {"on_each_member's_sign": {"agree": 3, "disagree": 0}, "on_each_pair's_order": {"agree": 3, "disagree": 0}, "mean_difference": -0.13, "mean_absolute_difference_as_percent_of_the_mean_size": 19.7, "mean_absolute_difference_in_changes_between_members_as_percent_of_their_mean_size": 16.1}, "B2GP-PLYP-D3(BJ) against ωB97M-V": {"on_each_member's_sign": {"agree": 3, "disagree": 0}, "on_each_pair's_order": {"agree": 3, "disagree": 0}, "mean_difference": 0.03, "mean_absolute_difference_as_percent_of_the_mean_size": 8.6, "mean_absolute_difference_in_changes_between_members_as_percent_of_their_mean_size": 19.6}, "CCSD(T) against ωB97M-V": {"on_each_member's_sign": {"agree": 3, "disagree": 0}, "on_each_pair's_order": {"agree": 3, "disagree": 0}, "mean_difference": -0.0767, "mean_absolute_difference_as_percent_of_the_mean_size": 11.6, "mean_absolute_difference_in_changes_between_members_as_percent_of_their_mean_size": 17.9}}}]}